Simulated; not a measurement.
{"formula": "PdAuGe2", "space_group": "P2_1/m", "property": "Bader charges", "method": {"name": "r²SCAN, with Bader's analysis of the density", "program": "our DFT code", "known_error": "In our tests on over 100 crystals, our DFT code's and VASP's mean charges of an element differed by 0.01 e in the median, and by about 0.3 e at most, in perchlorates, where our DFT code's match a calculation with all the electrons."}, "notes": ["Sites are numbered by element in the order of the structure's list, and are given only where an element's atoms differ by 0.05 e or more.", "A Bader charge is not an oxidation state: in a salt it's usually smaller, and in an alloy it also counts how the atoms share the space.", "Our own script averages the atoms' charges, and gives any maximum of the density on a bond between two like atoms of a non-metal or metalloid to those atoms.", "Electrons between the atoms, as in an electride, count as an atom's unless the density has a maximum there.", "The values leave out spin–orbit coupling."], "caution": "The crystal's structure or ground state is in some doubt; see the notes after the results.", "structure": {"cell": {"a": 5.707, "b": 3.378, "c": 7.428, "beta": 102.05}, "sites": [["Pd", "2e", -0.0441, 0.25, 0.3308], ["Au", "2e", 0.7853, 0.25, 0.8978], ["Ge", "2e", 0.3202, 0.25, 0.8493], ["Ge", "2e", 0.6755, 0.25, 0.5423]], "relaxed_in": "r²SCAN", "starting_structure": "a calculated one from the Alexandria database"}, "values": {"mean_charges_e": {"Pd": -0.32, "Au": -0.43, "Ge": 0.37}, "charges_of_unlike_sites_e": {"Ge1": 0.5, "Ge2": 0.25}, "mean_basin_volumes_Å3": {"Pd": 17.1, "Au": 20.9, "Ge": 16.0}}, "ground_state": {"method": "r²SCAN", "program": "our DFT code", "energy_above_hull_meV_per_atom": 121, "magnetic_order": "none"}, "notes_on_the_results": {"notes": ["The remaining notes are on the crystal's structure and ground state.", "The crystal's relaxation moved far from the starting structure.", "Another structure of this formula, one built by analogy with a form of PdAuSn₂, in space group P-3m1, lies 28 meV per atom below the crystal."]}, "run_times": {"this_property": ["Our DFT code, r²SCAN single point with Bader charges (8 atoms, 600 k-points): 11 s on 16 vCPUs (Intel Xeon)."]}}